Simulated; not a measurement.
{"film": "amorphous TiSi₂O₆", "guest": "Re", "method": "Plane-wave PAW DFT in our DFT code, at Γ, in fixed periodic cells with one added atom of the guest. Many starts were proposed by a learned potential, and r²SCAN found every structure here, with a cutoff of 330 eV, coarse grids and a held total spin. Energies are single points at those structures, with a free spin and the program's search for lower electronic states, in r²SCAN, r²SCAN+rVV10 and PBEsol at 570 eV, and in HSE06 and DD-PBE0 at 510 eV. (The cutoffs are smooth, and the program's warnings quote their upper ends, 10% higher.) Another method may prefer another site, spin or path than r²SCAN's. DD-PBE0 is PBE0 with 1/ε∞ of exact exchange, here 0.37. A full shell with a wide gap was tested for a magnetic state only in r²SCAN. There is no spin–orbit coupling, and no thermal or zero-point term. A cell's highest filled and lowest empty Kohn–Sham levels are given where they lie at the guest, shifted for its images, which can put them outside the gap.", "cells": "The film is modelled by 5 periodic cells, with no surface, which were chosen from 8 for a low energy and a wide gap. They were quenched from the melt, with springs to keep hot anions from pairing: 3 by the learned potential NEP89, under 1 GPa, at a median of about 10 K/ps and 2 by the learned potential PET-MAD-S 1.6 at a median of about 300 K/ps. The learned potential PET-MAD-S 1.6 then annealed each briefly and kept whichever of 210 or more local disturbances lowered it, and r²SCAN+rVV10 relaxed it to zero stress. This record uses 2 of them.", "check_against_measurements": "We found no measured energy of solution or charge level to check these against. Ten ions' bonds in silica, two silicate glasses and As₂Se₃ were a mean of 3.7% from those in X-ray absorption, and mostly too long, which missed our mark of 3%. The measured ions have compensating charges nearby, which these lack, and six are in a glass of another composition.", "known_errors": "Cells scatter by a median 0.14 eV, and in 10 trials another seed's first search moved the stablest energy by a mean of 0.15 eV (each about 6% of a typical one), and at worst by 0.65 eV. In cells four times as large, 9 energies at charge +1 moved by a mean of 0.02 eV (about 1%), 16 at +2 by 0.10 eV (2%), and 10 at higher charges by 0.25 eV (5%), and at worst by 0.53 eV. About a tenth of charged sites have a potential that is centred away from the guest, and can be further off. VASP's r²SCAN, at the same structures, differed from 21 energies of solution by a mean of 0.04 eV (1.5%). A search twice as hard found a site over 0.1 eV lower for 16 of 81 charges, and ended that much higher for 3. Real films have rarer and deeper sites, and other defects, than a few small cells do, and their density may differ.", "film_alone": {"atoms_in_a_cell": {"O": 72, "Si": 24, "Ti": 12}, "density_g_per_cm3": 2.47, "r²SCAN_permittivity_at_Γ_as_a_median_of_three_cells": {"static": 5.7, "optical": 2.7}, "gap_at_Γ_eV": {"r²SCAN": 3.78, "r²SCAN+rVV10": 3.78, "PBEsol": 3.38, "HSE06": 5.08, "DD-PBE0": 7.1}}, "definitions": "An energy of solution is that of moving one atom from its own crystal (hcp Re, relaxed in each semilocal method on a dense mesh), or from the vacuum, to the lowest site found in a cell. Any electrons go to or from the middle of that method's gap. A real contact sets another Fermi level, and each eV higher adds the charge × 1 eV, so a negative energy needn't mean that the metal dissolves. A charge is the whole cell's, and needn't be the guest's oxidation state. Its images are corrected by Kumagai and Oba's scheme. Charges from 0 to +3 were tried. A learned potential relaxed over 100 starts in a cell, in its voids and its bonds, and at each charge r²SCAN relaxed the lowest few and some others. In cell 1 r²SCAN also started from low sites found there for W, In and Fe. In cell 2 r²SCAN also started from low sites found there for Pd, Sb and Pt. The guest replaces no atom, so a slow reaction with the film could end lower. A charge has values only if r²SCAN leaves no loose electron, hole or spin in the film in at least half of the cells, though the film's own bonds may take up or give a pair of electrons. A level under 0 or over the gap lies in a band. Two of the film's atoms count as bonded up to 0.33 Å over their covalent radii's sum, unless both are Si, Ge, B or P and they share two or more N, O or C neighbours. A bond is listed as broken or made only if their distance also changes by over 0.5 Å, and a metal's contacts with metals, Si or Ge aren't listed.", "stablest_charge_at_mid-gap": {"r²SCAN": "+2", "r²SCAN+rVV10": "+2", "PBEsol": "+2", "HSE06": "+2", "DD-PBE0": "+2"}, "its_mean_energy_of_solution_eV": {"from_its_crystal": {"r²SCAN": 2.49, "r²SCAN+rVV10": 2.51, "PBEsol": 2.98}, "from_the_free_atom": {"r²SCAN": -5.01, "r²SCAN+rVV10": -5.45, "PBEsol": -5.81, "HSE06": -4.54, "DD-PBE0": -4.66}}, "references'_moments_μB": {"the_free_atom": 5.0}, "mean_charge_levels_over_the_valence_edge_eV": {"r²SCAN": {"+3/+2": 1.35, "+2/+1": 2.47, "+1/0": 2.84}, "r²SCAN+rVV10": {"+3/+2": 1.38, "+2/+1": 2.45, "+1/0": 2.84}, "PBEsol": {"+3/+2": 1.14, "+2/+1": 1.86, "+1/0": 2.79}, "HSE06": {"+3/+2": 2.03, "+2/+1": 3.42, "+1/0": 3.45}, "DD-PBE0": {"+3/+2": 3.06, "+2/0": 4.55}}, "methods_agree_on": {"the_stablest_charge": true, "the_sign_from_its_crystal": true, "the_sign_from_the_free_atom": true}, "by_charge": {"0": {"mean_from_its_crystal_eV": {"r²SCAN": 4.02, "r²SCAN+rVV10": 4.02, "PBEsol": 4.25}, "mean_from_the_free_atom_eV": {"r²SCAN": -3.48, "r²SCAN+rVV10": -3.94, "PBEsol": -4.54, "HSE06": -2.76, "DD-PBE0": -2.66}, "r²SCAN_lowest_sites": {"cell 1": {"from_its_crystal_eV": 3.63, "film's_bonds_changed": {"broken": {"Si–O": 1, "Ti–O": 2}, "made": {"Ti–O": 3}}, "neighbours_Å": "O 1.95, O 1.99, O 2.03, O 2.05, O 2.10, O 2.13, Ti 2.53, Ti 2.56", "guest's_Bader_charge_e": 1.86, "cell's_moment_μB": 1.0, "guest's_Hirshfeld_moment_μB": 0.86, "lowest_empty_level": {"over_the_film's_valence_edge_eV": 3.65, "share_on_the_guest": 0.32}, "atoms_within_3.6_Å_of_the_guest_xyz": "O -1.92 -0.31 0.12; O 0.17 -0.80 1.82; O -0.12 0.48 -1.97; O 0.13 -1.97 -0.57; O -0.17 1.91 0.86; O 2.13 0.12 0.10; Ti 1.76 -1.76 0.45; Ti -0.16 2.31 -1.10; O -1.97 2.45 -1.18; Ti -0.12 0.11 3.36; Ti -3.17 0.08 1.26; Si 0.66 2.70 2.01; Ti -1.06 -2.97 -1.54; Si 3.34 0.78 -0.83"}, "cell 2": {"from_its_crystal_eV": 4.41, "film's_bonds_changed": {"broken": {"Ti–O": 2}, "made": {"Ti–O": 2}}, "neighbours_Å": "O 1.97, O 1.97, O 2.03, O 2.08, Ti 2.33", "guest's_Bader_charge_e": 0.99, "cell's_moment_μB": 1.0, "guest's_Hirshfeld_moment_μB": 0.86, "highest_filled_level": {"over_the_film's_valence_edge_eV": 2.68, "share_on_the_guest": 0.59}, "atoms_within_3.6_Å_of_the_guest_xyz": "O 0.15 -1.82 0.73; O -0.58 1.88 0.11; O 1.77 0.99 0.15; O -1.97 -0.64 0.18; Ti 0.58 -0.40 -2.22; Si -1.45 -2.08 0.84; Ti 0.84 2.42 -1.18; Ti -2.29 -0.28 -1.71; O -1.06 -0.69 -2.98; O 1.80 -1.83 -2.04; Si 2.84 0.97 1.39; O 2.05 0.31 2.64; O 1.09 1.49 -2.82; Si -0.86 3.14 1.10"}}}, "+1": {"mean_from_its_crystal_eV": {"r²SCAN": 3.07, "r²SCAN+rVV10": 3.07, "PBEsol": 3.14}, "mean_from_the_free_atom_eV": {"r²SCAN": -4.43, "r²SCAN+rVV10": -4.88, "PBEsol": -5.64, "HSE06": -3.67, "DD-PBE0": -3.52}, "r²SCAN_lowest_sites": {"cell 1": {"from_its_crystal_eV": 2.47, "charge_correction_in_that_eV": 0.27, "film's_bonds_changed": {"broken": {"Ti–O": 2}, "made": {"Ti–O": 3}}, "neighbours_Å": "O 1.94, O 1.97, O 2.03, O 2.06, O 2.07, O 2.15, Ti 2.52, Ti 2.56", "guest's_Bader_charge_e": 1.88, "cell's_moment_μB": 0.0, "guest's_Hirshfeld_moment_μB": 0.83, "atoms_within_3.6_Å_of_the_guest_xyz": "O -1.91 -0.33 0.12; O 0.20 -0.68 1.84; O -0.06 0.46 -1.98; O 0.15 -1.98 -0.52; O -0.26 1.87 0.84; O 2.15 0.14 0.06; Ti -0.20 2.27 -1.07; Ti 1.82 -1.75 0.39; Ti -0.10 0.32 3.29; O -1.99 2.38 -1.23; Ti -3.12 0.10 1.29; Si 0.72 2.91 1.69; Ti -1.06 -2.96 -1.51; Si 3.39 0.79 -0.83"}, "cell 2": {"from_its_crystal_eV": 3.68, "charge_correction_in_that_eV": 0.28, "film's_bonds_changed": {"broken": {"Ti–O": 2}, "made": {"Ti–O": 2}}, "neighbours_Å": "O 1.90, O 1.92, O 1.96, O 2.14, Ti 2.34", "guest's_Bader_charge_e": 1.28, "cell's_moment_μB": 0, "highest_filled_level": {"over_the_film's_valence_edge_eV": 1.43, "share_on_the_guest": 0.33}, "lowest_empty_level": {"over_the_film's_valence_edge_eV": 2.71, "share_on_the_guest": 0.54}, "atoms_within_3.6_Å_of_the_guest_xyz": "O -0.02 -1.82 0.52; O 1.65 0.97 0.18; O -0.82 1.78 -0.04; O -2.07 -0.55 0.13; Ti 0.43 -0.36 -2.27; Si -1.64 -2.04 0.74; Ti 0.71 2.52 -1.21; Ti -2.54 -0.24 -1.73; O 1.64 -1.76 -2.06; Si 2.72 0.98 1.47; O -1.25 -0.64 -2.93; O 1.86 0.40 2.70; Si -1.01 3.04 1.01; O 0.90 1.56 -2.84"}}}, "+2": {"mean_from_its_crystal_eV": {"r²SCAN": 2.49, "r²SCAN+rVV10": 2.51, "PBEsol": 2.98}, "mean_from_the_free_atom_eV": {"r²SCAN": -5.01, "r²SCAN+rVV10": -5.45, "PBEsol": -5.81, "HSE06": -4.54, "DD-PBE0": -4.66}, "r²SCAN_lowest_sites": {"cell 1": {"from_its_crystal_eV": 1.65, "charge_correction_in_that_eV": 0.89, "film's_bonds_changed": {"broken": {"Si–O": 1, "Ti–O": 2}, "made": {"Ti–O": 3}}, "neighbours_Å": "O 1.94, O 1.99, O 2.03, O 2.05, O 2.11, O 2.13, Ti 2.58", "guest's_Bader_charge_e": 1.89, "cell's_moment_μB": 1.0, "guest's_Hirshfeld_moment_μB": 0.85, "highest_filled_level": {"over_the_film's_valence_edge_eV": 1.09, "share_on_the_guest": 0.37}, "atoms_within_3.6_Å_of_the_guest_xyz": "O -1.92 -0.28 0.10; O 0.08 -0.71 1.85; O -0.07 0.48 -1.97; O 0.10 -1.97 -0.56; O -0.18 1.93 0.83; O 2.13 0.10 0.04; Ti 1.81 -1.80 0.29; Ti -0.17 2.32 -1.12; Ti -0.21 0.20 3.32; O -1.97 2.44 -1.22; Ti -3.16 0.11 1.24; Si 0.67 2.75 1.93; Ti -1.08 -2.97 -1.59; Si 3.35 0.77 -0.87"}, "cell 2": {"from_its_crystal_eV": 3.34, "charge_correction_in_that_eV": 1.05, "film's_bonds_changed": {"broken": {"Ti–O": 2}, "made": {"Ti–O": 3}}, "neighbours_Å": "O 1.95, O 2.00, O 2.04, O 2.05, Ti 2.50", "guest's_Bader_charge_e": 1.62, "cell's_moment_μB": 3.0, "guest's_Hirshfeld_moment_μB": 2.45, "highest_filled_level": {"over_the_film's_valence_edge_eV": 0.71, "share_on_the_guest": 0.63}, "lowest_empty_level": {"over_the_film's_valence_edge_eV": 2.15, "share_on_the_guest": 0.35}, "atoms_within_3.6_Å_of_the_guest_xyz": "O 0.12 0.42 1.90; O -0.29 -0.57 -1.89; O -0.73 -1.74 0.77; O 1.68 0.78 -0.87; Ti 1.55 -1.08 -1.64; Ti -0.94 -0.94 2.69; Si 0.21 -3.05 0.33; O 1.30 -2.67 -0.85; O -0.21 2.14 -2.53; Si 3.06 1.42 -0.21; Ti -0.15 0.62 -3.37; O 2.60 2.10 1.13"}}}, "+3": {"mean_from_its_crystal_eV": {"r²SCAN": 3.04, "r²SCAN+rVV10": 3.02, "PBEsol": 3.52}, "mean_from_the_free_atom_eV": {"r²SCAN": -4.47, "r²SCAN+rVV10": -4.94, "PBEsol": -5.26, "HSE06": -4.03, "DD-PBE0": -4.17}, "r²SCAN_lowest_sites": {"cell 1": {"from_its_crystal_eV": 2.35, "charge_correction_in_that_eV": 2.16, "film's_bonds_changed": {"broken": {"Si–O": 1, "Ti–O": 3}, "made": {"Ti–O": 3}}, "neighbours_Å": "O 1.94, O 1.96, O 2.00, O 2.05, O 2.09, O 2.13", "guest's_Bader_charge_e": 2.12, "cell's_moment_μB": 2.0, "guest's_Hirshfeld_moment_μB": 1.49, "highest_filled_level": {"over_the_film's_valence_edge_eV": 0.21, "share_on_the_guest": 0.38}, "atoms_within_3.6_Å_of_the_guest_xyz": "O -1.93 -0.17 0.08; O 0.02 -0.65 1.85; O 0.08 -1.91 -0.60; O -0.07 0.84 -1.87; O 2.09 0.13 -0.01; O 0.00 2.06 0.54; Ti 1.81 -1.79 0.24; Ti -0.25 2.78 -1.28; Ti -0.24 0.30 3.30; Ti -3.19 0.24 1.20; Si 0.66 2.89 1.80; Ti -1.12 -2.89 -1.65; Si 3.30 0.86 -0.90"}, "cell 2": {"from_its_crystal_eV": 3.72, "charge_correction_in_that_eV": 2.21, "film's_bonds_changed": {"broken": {"Ti–O": 2}, "made": {"Ti–O": 5}}, "neighbours_Å": "O 1.96, O 1.98, O 2.03, O 2.04, O 2.05", "guest's_Bader_charge_e": 2.04, "cell's_moment_μB": 2.0, "guest's_Hirshfeld_moment_μB": 1.61, "highest_filled_level": {"over_the_film's_valence_edge_eV": 0.16, "share_on_the_guest": 0.57}, "atoms_within_3.6_Å_of_the_guest_xyz": "O -0.10 0.56 1.87; O 1.92 0.31 -0.34; O -0.16 -0.89 -1.82; O -0.23 1.51 -1.35; O -0.39 -1.77 0.95; Ti 1.68 -1.27 -1.44; Ti -0.80 -0.89 2.82; Ti -0.04 0.56 -3.09; Si 0.45 -3.17 0.59; O 1.51 -2.84 -0.62; Si 3.24 1.24 0.12; O -3.42 -0.09 0.70"}}}}, "doubts": ["The cells are too small for a higher charge, which may be stabler.", "Some of these results are doubtful; see the notes after them."], "notes_on_the_results": {"doubts": ["At charge 0 in cell 1, in r²SCAN, r²SCAN+rVV10, PBEsol and HSE06, an electron lies in the film, away from the guest.", "At charge 0 in cell 1, in DD-PBE0, much of the spin lies in the film, away from the guest.", "At charge 0, the cells' sites rank quite differently in DD-PBE0 than in r²SCAN, so the mean there is probably too high, and its levels unsure.", "At charge +1 in cell 1, in r²SCAN, r²SCAN+rVV10, PBEsol and HSE06, an electron lies in the film, away from the guest.", "At charge +1 in cell 1, in DD-PBE0, much of the spin lies in the film, away from the guest.", "At charge +1 in cell 1, the state in r²SCAN, r²SCAN+rVV10, PBEsol, HSE06 and DD-PBE0 has a moment of about 0 μB, but the structure was found with 2.", "At charge +1, the cells' sites rank quite differently in DD-PBE0 than in r²SCAN, so the mean there is probably too high, and its levels unsure."]}, "run_times": ["the guest's starting places, by geometry alone, 2 runs: 11 to 14 s each on 4 vCPUs (AMD EPYC 9755).", "relaxations with a learned potential, and not DFT, 16 runs (109 atoms): 3 to 24 s each on one shared H100.", "relaxations at each charge, in r²SCAN at the searches' cutoff, in our DFT code, 2 runs (109 atoms): 230 to 302 s each on one H100.", "relaxations at each charge, in r²SCAN at the searches' cutoff, in our DFT code, 8 runs (109 atoms): 890 to 2,263 s each on 4 vCPUs (AMD EPYC 9755).", "relaxations of the film with the guest taken out, in r²SCAN at the searches' cutoff, in our DFT code, 3 runs (108 atoms): 231 to 947 s each on 4 vCPUs (AMD EPYC 9755).", "single points in r²SCAN, with the search for lower states, in our DFT code, 3 runs (108 atoms): 224 to 369 s each on 8 vCPUs (AMD EPYC 9755).", "single points in r²SCAN, then r²SCAN+rVV10, then PBEsol, with the search for lower states, in our DFT code, 10 runs (108 to 109 atoms): 96 to 818 s each on 8 vCPUs (AMD EPYC, AMD EPYC 9755).", "single points in HSE06, then DD-PBE0, with the search for lower states, in our DFT code, 2 runs (108 atoms): 19 to 23 s each on one H200.", "single points in HSE06, then DD-PBE0, with the search for lower states, in our DFT code, 8 runs (109 atoms): 36 to 73 s each on one H100.", "the free atom in r²SCAN, in our DFT code (1 atoms): 25 s on 8 vCPUs (AMD EPYC).", "the free atom in r²SCAN+rVV10, in our DFT code (1 atoms): 38 s on 8 vCPUs (AMD EPYC).", "the free atom in PBEsol, in our DFT code (1 atoms): 18 s on 8 vCPUs (AMD EPYC).", "the free atom in HSE06, in our DFT code (1 atoms): 29 s on 8 vCPUs (AMD EPYC).", "the free atom in DD-PBE0, in our DFT code (1 atoms): 37 s on 8 vCPUs (AMD EPYC 9755).", "the guest's own crystal, relaxed in r²SCAN, in our DFT code (2 atoms): 18 s on 8 vCPUs (AMD EPYC).", "the guest's own crystal, relaxed in r²SCAN+rVV10, in our DFT code (2 atoms): 19 s on 8 vCPUs (AMD EPYC).", "the guest's own crystal, relaxed in PBEsol, in our DFT code (2 atoms): 13 s on 8 vCPUs (AMD EPYC)."]}